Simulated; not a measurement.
{"material": "amorphous SiO₂/largely crystalline HfO₂ with an oxide layer of 75% Tc and 25% Zr", "family": "dipole layers between amorphous silica and largely crystalline hafnia", "design": {"dopant": "Tc", "codopant": "Zr", "share": 25}, "added_cations_1e14_per_cm2": {"Tc": 5.44, "Zr": 1.81}, "method": "Learned potentials made this structure. NEP89 quenched the two films, and PET-MAD relaxed them, and then, with every mass set to 25 u, melted the middle of the stack at 5000 K, held it at 3200 K for 4.5 ps, cooled it to 1400 K in 9 ps and then to 100 K, and relaxed it. r²SCAN at 500 eV (PAW, Γ point, dipole correction) then relaxed it for up to 12 steps, towards 0.12 eV/Å. Atoms tagged 0 stayed where the potentials put them, and those tagged 2 moved as one body. The undoped stacks' and crystalline oxides' values were calculated beforehand in the DFT code, with the same PAW files. A threshold shift is the vacuum step of a blank, which is the same stack with a layer of HfO₂, less this stack's. In trials with Tc alone, no chain of bonds joined the silica to the hafnia in 8 of 11 cells. The shift of such a cell is that of two separate faces with the oxide between them, and not of a bonded gate stack.", "check_against_measurements": "This method missed its check: for six elements, differences between mean shifts were 0.32 V off, where 0.25 was allowed and predicting no change gives 0.44. That supports a large change's direction, and not its size. The other quantities are unchecked. No measured shift was compared for Tc. No measured shift was compared for Zr.", "limits": "There is no silicon channel, gate metal or fixed charge, and the layer was put at the interface by hand. The potentials have no explicit long-range electrostatics. PET-MAD's energies favour large dipoles more than r²SCAN's do, so it probably exaggerates differences between layers. The slab's free faces can set its gap. The melt's height is fixed by an assumed volume for each oxide, which the added thickness mostly repeats.", "note": "This is one small glass. Its step scatters from glass to glass by 0.6 to 1.2 V, depending on the layer, so only the mean of many is a prediction. A state's shares are as the DFT code divides it among the atoms, and another division would give other shares.", "zero_of_the_shifts": "The blank only adds HfO₂ to HfO₂, which should shift nothing, yet its vacuum step lies 0.26 ± 0.05 V from that of the stack with no layer, for an unknown cause. So the zero of these shifts is unsure by about that much, and those from the blank were mostly more negative than the measured ones. This layer's mean shift is negative from the blank and positive from the stack with no layer, so the calculation doesn't show which way it moves a threshold.", "r2SCAN": {"vacuum_step_hafnia_less_silica_eV": -1.165, "slab_gap_eV": 1.213, "highest_filled_state_shares": {"Si": 0.0, "O": 0.95, "Hf": 0.05, "Zr": 0.0, "Tc": 0.0}, "lowest_empty_state_shares": {"Si": 0.0, "O": 0.47, "Hf": 0.02, "Zr": 0.01, "Tc": 0.5}, "threshold_shift_V": -0.701, "largest_force_left_eV_per_angstrom": 0.119, "dopants": {"Tc": {"effective_coordination_number": 4.03, "oxygen_bond_angstrom": 1.731, "share_of_its_oxygens_on_Si": 0.04, "share_of_its_oxygens_on_Hf": 0.42}, "Zr": {"effective_coordination_number": 4.78, "oxygen_bond_angstrom": 2.04, "share_of_its_oxygens_on_Si": 0.45, "share_of_its_oxygens_on_Hf": 0.18}}, "Si_O_Si_bridges": 45, "oxygens_on_one_Si": 6, "O_O_bonds": 0}, "structure_from_the_learned_potentials": {"cell_angstrom": [10.5, 10.5, 32.0], "elements": "Si O O O O Si O Si O O O O O O O O Si O O O O Si Si O Si Si Si Si O O O O O O O O O Si O O O Si Si O O O Si O Si Si Si Si O O Si O O O O O O O Si Si O O Si Si O Si O O O O O O O Hf O O O O O O Hf Hf Hf Hf Hf Hf Hf O O Hf Hf Hf Hf Hf Hf Hf Hf Hf Hf O O O O O Hf O O O Hf O O Hf O O O O O O O O O O O O O Hf O O Hf O O O O O Hf O O O O O O O O Zr O O Tc O O O O O O Tc Tc O Tc O O Tc O O O O O Zr Tc O O O O O O", "tags": "000001100110010111111111100010001000000110111110011101001001010011111110221112121112121112222121111112212212211121221112221222122211222211122112111111111111111111111111111111111", "positions_angstrom": [[9.438, 1.567, 7.619], [3.667, 6.087, 7.779], [10.252, 8.343, 5.999], [7.912, 2.169, 7.772], [0.241, 3.894, 8.9], [0.709, 8.95, 11.806], [2.704, 4.475, 18.414], [0.986, 3.529, 7.527], [6.335, 0.138, 7.534], [6.615, 5.882, 11.828], [4.534, 10.482, 11.112], [3.45, 8.221, 9.302], [4.907, 9.695, 5.642], [3.07, 1.399, 13.313], [9.073, 8.654, 8.498], [0.9, 5.847, 13.651], [10.172, 6.929, 13.761], [6.267, 1.757, 12.197], [0.638, 5.064, 11.159], [4.061, 9.22, 13.489], [2.348, 8.855, 11.672], [6.239, 7.117, 10.876], [6.52, 1.884, 13.802], [0.229, 8.384, 13.255], [10.026, 4.892, 9.987], [6.342, 1.71, 7.889], [2.511, 9.424, 8.712], [1.383, 8.343, 6.202], [0.109, 10.457, 11.507], [2.467, 2.821, 7.649], [5.47, 8.047, 7.582], [5.261, 2.635, 7.073], [7.817, 4.29, 13.364], [9.355, 0.16, 6.839], [1.267, 4.969, 6.853], [10.402, 2.577, 6.763], [9.43, 6.233, 9.239], [3.481, 10.419, 6.054], [10.253, 1.352, 9.013], [1.84, 10.458, 9.679], [5.509, 6.46, 9.587], [2.72, 5.62, 6.532], [2.716, 2.409, 12.083], [8.69, 4.444, 10.849], [5.926, 1.721, 9.502], [5.092, 8.024, 11.532], [0.907, 4.549, 12.685], [7.583, 8.795, 6.254], [6.082, 9.27, 6.718], [5.221, 1.47, 10.948], [3.97, 9.14, 11.889], [9.131, 7.72, 9.788], [2.229, 6.995, 5.768], [1.436, 2.097, 11.087], [9.071, 9.065, 6.91], [2.196, 9.582, 5.483], [10.296, 3.457, 13.237], [1.453, 8.596, 7.808], [3.56, 4.339, 5.866], [7.654, 7.853, 10.494], [3.37, 10.364, 7.694], [10.434, 8.075, 10.678], [4.518, 7.212, 8.591], [3.714, 2.834, 6.552], [8.11, 1.982, 14.17], [9.616, 6.892, 15.272], [8.936, 3.402, 14.136], [8.066, 5.267, 12.129], [2.359, 3.853, 12.726], [0.69, 0.899, 10.297], [4.013, 2.538, 11.118], [3.457, 1.497, 5.623], [0.274, 9.777, 24.49], [3.779, 2.003, 24.698], [9.266, 5.92, 22.043], [9.058, 6.448, 12.654], [3.729, 0.826, 20.787], [7.278, 0.531, 26.079], [5.653, 3.382, 22.832], [7.273, 9.777, 24.492], [3.727, 3.33, 21.063], [4.908, 5.85, 15.187], [1.79, 3.202, 22.872], [5.525, 6.938, 26.51], [7.372, 4.681, 22.3], [3.777, 0.529, 26.077], [0.533, 7.944, 18.904], [7.174, 10.067, 22.44], [8.807, 7.572, 20.986], [2.026, 8.368, 24.974], [9.026, 3.121, 24.994], [9.024, 4.495, 26.464], [2.027, 1.681, 26.514], [6.194, 5.16, 19.126], [5.526, 8.368, 24.974], [0.394, 9.864, 22.403], [2.09, 2.074, 21.208], [5.403, 2.109, 21.188], [5.484, 7.445, 21.157], [3.93, 4.915, 22.311], [3.695, 9.833, 22.353], [7.275, 5.787, 26.089], [3.775, 5.788, 26.088], [5.529, 8.64, 22.882], [9.025, 6.937, 26.51], [5.524, 9.742, 26.441], [7.229, 6.198, 20.6], [2.024, 4.495, 26.463], [5.527, 3.12, 24.995], [5.583, 7.251, 18.526], [5.185, 1.808, 18.971], [9.044, 0.502, 22.217], [0.275, 5.787, 26.087], [2.146, 5.754, 22.482], [3.774, 4.528, 24.509], [0.277, 0.531, 26.078], [5.271, 4.195, 17.358], [0.328, 1.002, 20.783], [9.464, 9.942, 15.471], [0.275, 4.529, 24.508], [5.525, 4.496, 26.463], [7.276, 4.53, 24.508], [1.99, 8.658, 22.899], [0.276, 2.006, 24.699], [9.029, 9.74, 26.442], [2.025, 6.937, 26.508], [7.22, 1.08, 20.866], [3.776, 7.251, 24.693], [0.275, 7.251, 24.691], [9.026, 8.366, 24.975], [5.645, 5.997, 22.672], [8.993, 3.529, 22.839], [2.028, 3.12, 24.994], [9.027, 1.68, 26.516], [7.275, 7.25, 24.692], [7.278, 2.005, 24.7], [0.921, 3.862, 20.532], [5.451, 0.642, 22.602], [0.438, 4.774, 22.445], [5.529, 1.68, 26.517], [2.027, 9.742, 26.443], [0.095, 8.71, 20.734], [8.987, 8.594, 22.829], [3.771, 9.776, 24.49], [4.579, 5.736, 20.406], [3.889, 8.535, 20.886], [9.194, 4.031, 15.586], [3.849, 0.178, 14.708], [1.748, 10.205, 15.165], [8.981, 0.287, 18.998], [4.799, 4.256, 15.668], [3.193, 3.815, 15.587], [7.701, 5.337, 17.851], [7.058, 7.737, 16.212], [9.034, 2.853, 19.921], [0.734, 6.31, 17.637], [3.656, 9.839, 18.608], [9.027, 1.246, 20.373], [0.37, 10.472, 16.194], [1.161, 6.322, 20.048], [3.716, 1.014, 18.452], [6.626, 3.742, 20.521], [5.734, 3.23, 14.507], [5.913, 8.447, 17.216], [10.404, 4.085, 18.062], [0.726, 9.553, 17.688], [6.612, 9.808, 17.901], [9.204, 7.454, 18.951], [7.146, 8.756, 20.887], [9.336, 5.578, 16.803], [1.188, 4.855, 18.963], [4.576, 8.978, 16.229], [0.23, 1.61, 16.511], [2.238, 1.791, 18.943], [3.731, 1.209, 16.716], [5.768, 0.72, 14.592], [2.016, 0.604, 22.581]]}, "structure_after_r2SCAN": {"cell_angstrom": [10.5, 10.5, 32.0], "elements": "Si O O O O Si O Si O O O O O O O O Si O O O O Si Si O Si Si Si Si O O O O O O O O O Si O O O Si Si O O O Si O Si Si Si Si O O Si O O O O O O O Si Si O O Si Si O Si O O O O O O O Hf O O O O O O Hf Hf Hf Hf Hf Hf Hf O O Hf Hf Hf Hf Hf Hf Hf Hf Hf Hf O O O O O Hf O O O Hf O O Hf O O O O O O O O O O O O O Hf O O Hf O O O O O Hf O O O O O O O O Zr O O Tc O O O O O O Tc Tc O Tc O O Tc O O O O O Zr Tc O O O O O O", "tags": "000001100110010111111111100010001000000110111110011101001001010011111110221112121112121112222121111112212212211121221112221222122211222211122112111111111111111111111111111111111", "positions_angstrom": [[9.438, 1.567, 7.619], [3.667, 6.087, 7.779], [10.252, 8.343, 5.999], [7.912, 2.169, 7.772], [0.241, 3.894, 8.9], [0.712, 8.97, 11.771], [2.766, 4.433, 18.087], [0.986, 3.529, 7.527], [6.335, 0.138, 7.534], [6.598, 5.888, 11.811], [4.501, 10.51, 11.075], [3.45, 8.221, 9.302], [4.907, 9.695, 5.642], [3.078, 1.445, 13.234], [9.073, 8.654, 8.498], [0.868, 5.864, 13.638], [10.147, 6.956, 13.694], [6.288, 1.732, 12.15], [0.614, 5.08, 11.15], [4.049, 9.236, 13.449], [2.346, 8.858, 11.644], [6.241, 7.129, 10.862], [6.542, 1.857, 13.748], [0.22, 8.401, 13.208], [10.015, 4.888, 9.973], [6.342, 1.71, 7.889], [2.511, 9.424, 8.712], [1.383, 8.343, 6.202], [0.12, 10.483, 11.499], [2.467, 2.821, 7.649], [5.47, 8.047, 7.582], [5.261, 2.635, 7.073], [7.803, 4.287, 13.312], [9.355, 0.16, 6.839], [1.267, 4.969, 6.853], [10.402, 2.577, 6.763], [9.43, 6.233, 9.239], [3.481, 10.419, 6.054], [10.253, 1.352, 9.013], [1.843, 10.463, 9.675], [5.508, 6.46, 9.585], [2.72, 5.62, 6.532], [2.724, 2.463, 12.016], [8.672, 4.428, 10.816], [5.934, 1.722, 9.49], [5.117, 8.068, 11.506], [0.893, 4.568, 12.67], [7.583, 8.795, 6.254], [6.082, 9.27, 6.718], [5.219, 1.482, 10.919], [3.965, 9.157, 11.849], [9.134, 7.72, 9.78], [2.229, 6.995, 5.768], [1.449, 2.125, 11.039], [9.071, 9.065, 6.91], [2.196, 9.582, 5.483], [10.295, 3.469, 13.227], [1.453, 8.596, 7.808], [3.56, 4.339, 5.866], [7.66, 7.852, 10.487], [3.37, 10.364, 7.694], [10.442, 8.095, 10.647], [4.518, 7.212, 8.591], [3.714, 2.834, 6.552], [8.116, 1.999, 14.153], [9.547, 6.986, 15.183], [8.923, 3.434, 14.115], [8.05, 5.267, 12.083], [2.357, 3.897, 12.672], [0.698, 0.913, 10.282], [4.04, 2.586, 11.08], [3.457, 1.497, 5.623], [0.203, 9.931, 24.229], [3.707, 2.157, 24.437], [9.241, 6.075, 21.765], [9.052, 6.447, 12.586], [3.672, 0.994, 20.539], [7.206, 0.684, 25.818], [5.584, 3.549, 22.579], [7.202, 9.93, 24.231], [3.664, 3.48, 20.831], [5.101, 5.947, 14.844], [1.708, 3.347, 22.611], [5.454, 7.091, 26.249], [7.304, 4.84, 22.056], [3.705, 0.683, 25.817], [0.64, 8.049, 18.699], [7.12, 10.204, 22.171], [8.755, 7.701, 20.712], [1.954, 8.522, 24.714], [8.955, 3.275, 24.733], [8.953, 4.649, 26.203], [1.956, 1.834, 26.253], [6.127, 5.27, 18.924], [5.455, 8.521, 24.713], [0.335, 9.999, 22.146], [2.028, 2.225, 20.959], [5.347, 2.271, 20.954], [5.424, 7.606, 20.889], [3.854, 5.076, 22.069], [3.636, 9.986, 22.093], [7.204, 5.941, 25.828], [3.704, 5.942, 25.828], [5.475, 8.796, 22.61], [8.954, 7.09, 26.249], [5.453, 9.896, 26.18], [7.174, 6.332, 20.374], [1.952, 4.649, 26.202], [5.455, 3.273, 24.734], [5.571, 7.438, 18.359], [5.103, 2.013, 18.738], [8.983, 0.65, 21.952], [0.204, 5.94, 25.827], [2.047, 5.912, 22.192], [3.702, 4.681, 24.248], [0.205, 0.684, 25.817], [5.258, 4.355, 17.103], [0.262, 1.152, 20.518], [9.426, 10.001, 15.349], [0.203, 4.682, 24.247], [5.454, 4.649, 26.202], [7.205, 4.683, 24.247], [1.928, 8.812, 22.633], [0.205, 2.159, 24.438], [8.957, 9.894, 26.182], [1.953, 7.09, 26.247], [7.163, 1.221, 20.586], [3.704, 7.405, 24.432], [0.203, 7.404, 24.43], [8.955, 8.52, 24.714], [5.556, 6.163, 22.424], [8.914, 3.683, 22.568], [1.956, 3.273, 24.734], [8.955, 1.833, 26.255], [7.204, 7.404, 24.431], [7.206, 2.159, 24.439], [0.924, 4.109, 20.263], [5.404, 0.795, 22.348], [0.357, 4.904, 22.216], [5.457, 1.834, 26.256], [1.955, 9.896, 26.182], [0.086, 8.792, 20.484], [8.923, 8.739, 22.552], [3.7, 9.93, 24.229], [4.529, 5.874, 20.152], [3.83, 8.698, 20.62], [9.137, 4.121, 15.538], [3.845, 0.228, 14.622], [1.688, 10.254, 14.968], [8.935, 0.377, 18.763], [4.827, 4.401, 15.412], [3.188, 4.112, 15.321], [7.617, 5.516, 17.659], [6.986, 7.991, 16.024], [8.976, 2.983, 19.614], [0.819, 6.441, 17.376], [3.625, 10.005, 18.397], [8.962, 1.386, 20.103], [0.345, 10.562, 16.016], [1.702, 6.524, 19.611], [3.643, 1.179, 18.254], [6.59, 3.867, 20.285], [5.697, 3.21, 14.38], [5.851, 8.646, 17.064], [10.506, 4.256, 17.825], [0.755, 9.695, 17.53], [6.501, 10.035, 17.74], [9.338, 7.38, 18.744], [7.1, 8.899, 20.601], [9.315, 5.708, 16.724], [1.333, 5.014, 18.687], [4.435, 9.082, 16.137], [0.211, 1.708, 16.28], [2.137, 1.91, 18.733], [3.641, 1.386, 16.514], [5.787, 0.702, 14.549], [1.948, 0.753, 22.317]]}, "run_times": ["melt and quench of 2 cells with the learned potential PET-MAD, 64 runs (177 atoms): 2,389 to 5,946 s each on 4 vCPUs (AMD EPYC, Intel Xeon).", "r²SCAN relaxation, 128 runs (177 atoms): 175 to 1,146 s each on 16 vCPUs (AMD EPYC, Intel Xeon).", "HSE06 single point, 2 runs (177 atoms): 829 to 1,433 s each on 16 vCPUs (AMD EPYC, Intel Xeon)."]}